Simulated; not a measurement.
{"formula": "SrTiN2", "space_group": "P4/nmm", "property": "point defect", "of": {"defect": "Sr on Ti's site"}, "method": {"name": "r²SCAN supercell at one k-point, searched from several starting structures in PBEsol, corrected for its size, and set against HSE06's band edges", "program": "VASP 6.6.1, with our DFT code for the band edges and the permittivity, and pydefect 0.10.1 for the correction", "known_error": "This sort of defect wasn't checked systematically, but donors' levels deeper than 0.1 eV were 0.4 eV from measured ones on average, and anion vacancies' 0.6 eV; formation energies were 0.5 eV off for Schottky and Frenkel pairs, nearly all in halides, and a like calculation of neutral oxygen vacancies was 0.8 eV off."}, "notes": ["Charges from 0 to −2 were calculated, in a supercell of 64 atoms whose images lie 10.9 Å apart. There, at one mean-value k-point, away from Γ, VASP relaxed ten defect structures with PBEsol, and then, with r²SCAN, the best at each charge that the defect held. A relaxation stops, often at its first step in the second functional, once it is predicted to gain under 4 meV more in the first or 8 meV in the second, and that gain is counted. One that runs out of steps may have up to 50 meV left. The size correction (after Kumagai and Oba) uses a static permittivity of 19 to 28 by axis.", "Only the nearest neighbours are listed, so longer bonds may be left out.", "The remaining notes are on the crystal's structure and ground state.", "The gap in r²SCAN is typically 20 to 30% too narrow, by our tests."], "caution": "Some of these results are doubtful; see the notes after them.", "structure": {"origin_choice": 2, "cell": {"a": 3.879, "c": 7.706}, "sites": [["Sr", "2c", 0.25, 0.25, 0.3382], ["Ti", "2c", 0.25, 0.25, 0.9133], ["N", "2a", 0.75, 0.25, 0], ["N", "2c", 0.25, 0.25, 0.6765]], "relaxed_in": "r²SCAN", "starting_structure": "a calculated one from the Materials Project"}, "values": {"stable_charges": null, "transition_levels": null, "formation_energy_with_fermi_level_at_valence_band_top_eV": null, "formation_energy_with_fermi_level_in_mid_gap_eV": null}, "ground_state": {"method": "r²SCAN", "program": "our DFT code", "energy_above_hull_meV_per_atom": 0, "magnetic_order": "none"}, "notes_on_the_results": {"notes": ["The band edges are HSE06's, by our DFT code, 2.0 eV apart. Aligned by the mean electrostatic potential, HSE06's valence-band top lies 0.46 eV below r²SCAN's, and its conduction-band bottom 0.32 eV above r²SCAN's, whose gap is 1.17 eV with the supercell's settings. Unless it is said below, a deep level stays put while those edges move, so its depth changes by that edge's shift.", "The defect's levels aren't settled, since at a charge of 0 a run didn't finish or didn't settle.", "The study goes on without counting those runs of the defect, so none of the numbers below is settled. As the Fermi level rises through the gap, the defect's charge goes from 0 to −1, then −2. (0/−1) isn't settled: at a charge of 0, a state that holds its hole may be missing. (−1/−2) lies 1.35 eV above the valence-band top and 0.61 eV below the conduction-band bottom. It isn't known whether the defect can turn positive.", "At a charge of −2, it has 5 N at 2.30 to 2.39 Å, where Ti had 5 N at 1.82 to 2.05 Å. At a charge of −1, with one unpaired electron and 77% of the atoms' spin on one N, it has 5 N at 2.23 to 2.39 Å, where Ti had 5 N at 1.82 to 2.05 Å.", "Formation energy, not settled: 3.53 eV with the Fermi level in mid-gap (4.49 eV or less at the valence-band top and 1.94 eV at the conduction-band bottom), under the conditions of growth that favour the defect most, with chemical potentials, counted from the elements at 0 K, of −0.67 eV for Sr and −3.71 eV for Ti, in equilibrium with N₂ gas at 1000 K and 1 bar and solid Sr₅Ti₂N₆ (structure by analogy). Under the conditions that favour it least, it costs 1.71 eV more.", "At a charge of −2 the defect can capture a hole from the valence-band top, which frees 1.35 eV. Its luminescence isn't settled, since its levels aren't, so these numbers are only for information. The atoms then move, by 2.6 amu^½ Å in mass-weighted distance, and give 0.52 eV to phonons, so the emission peaks at 0.83 eV. Of that relaxation, 0.22 eV is the correction for the cell's size, mostly for the ions' polarisation beyond it. The motion and its forces are only those within the cell. By the forces that set off that motion, the phonons' mean energy is 37 meV, and so the Huang–Rhys factor is 14. That makes the band 0.32 eV wide at half its height in the cold, and 0.42 eV at 300 K. The two states' parabolas cross 0.33 eV up, which is the classical barrier to capture without light. Any error in HSE06's gap passes into these energies.", "At a charge of 0 at least one starting structure didn't settle, or rearranged the whole cell, and is left out.", "These further numbers aren't settled. By r²SCAN's own states, at 0, −1 and −2, (0/−1) lies 1.38 eV inside the valence band."]}, "run_times": {"this_property": ["Our DFT code, r²SCAN single point (8 atoms, 72 k-points): 4 s on 4 vCPUs (AMD EPYC).", "Our DFT code, HSE06 single point with band energies (8 atoms, 128 k-points, bands at 4 k-points): 36 s on 16 vCPUs (Intel Xeon).", "Our DFT code, r²SCAN single point with band energies (8 atoms, 216 k-points, bands at 4 k-points): 6 s on 4 vCPUs (Intel Xeon 6975P-C).", "Our DFT code, r²SCAN DFPT Γ-point phonons, permittivity and Born charges with their ground state (8 atoms, 192 k-points, further k-points of its own for the field's response): 53 s on 4 vCPUs (Intel Xeon 6975P-C).", "pydefect, finite-size charge corrections, 11 runs: 2 to 3 s each on 4 vCPUs, summing to 24 s.", "Its runs, timed or not, include those on the perfect crystal, and any on an element, but not those behind its hull of competing phases."]}}